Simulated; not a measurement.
{"material": "amorphous SiO₂/largely crystalline HfO₂ with an oxide layer of 75% Ta and 25% Cs", "family": "dipole layers between amorphous silica and largely crystalline hafnia", "design": {"dopant": "Ta", "codopant": "Cs", "share": 25}, "added_cations_1e14_per_cm2": {"Cs": 1.81, "Ta": 5.44}, "method": "Learned potentials made this structure. NEP89 quenched the two films, and PET-MAD relaxed them, and then, with every mass set to 25 u, melted the middle of the stack at 5000 K, held it at 3200 K for 4.5 ps, cooled it to 1400 K in 9 ps and then to 100 K, and relaxed it. r²SCAN at 500 eV (PAW, Γ point, dipole correction) then relaxed it for up to 12 steps, towards 0.12 eV/Å. Atoms tagged 0 stayed where the potentials put them, and those tagged 2 moved as one body. The undoped stacks' and crystalline oxides' values were calculated beforehand in the DFT code, with the same PAW files. A threshold shift is the vacuum step of a blank, which is the same stack with a layer of HfO₂, less this stack's.", "check_against_measurements": "This method missed its check: for six elements, differences between mean shifts were 0.32 V off, where 0.25 was allowed and predicting no change gives 0.44. That supports a large change's direction, and not its size. The other quantities are unchecked. No measured shift was compared for Cs.", "limits": "There is no silicon channel, gate metal or fixed charge, and the layer was put at the interface by hand. The potentials have no explicit long-range electrostatics. PET-MAD's energies favour large dipoles more than r²SCAN's do, so it probably exaggerates differences between layers. The slab's free faces can set its gap. The melt's height is fixed by an assumed volume for each oxide, which the added thickness mostly repeats.", "note": "This is one small glass. Its step scatters from glass to glass by 0.6 to 1.2 V, depending on the layer, so only the mean of many is a prediction. A state's shares are as the DFT code divides it among the atoms, and another division would give other shares.", "zero_of_the_shifts": "The blank only adds HfO₂ to HfO₂, which should shift nothing, yet its vacuum step lies 0.26 ± 0.05 V from that of the stack with no layer, for an unknown cause. So the zero of these shifts is unsure by about that much, and those from the blank were mostly more negative than the measured ones.", "threshold_shift_of_all_cells_V": {"mean": -0.837, "standard_error": 0.093, "cells": 128, "mean_from_the_stack_with_no_layer": -0.572}, "r2SCAN": {"vacuum_step_hafnia_less_silica_eV": 0.099, "slab_gap_eV": 3.808, "highest_filled_state_shares": {"O": 0.94, "Si": 0.0, "Hf": 0.06, "Ta": 0.0, "Cs": 0.0}, "lowest_empty_state_shares": {"O": 0.36, "Si": 0.01, "Hf": 0.02, "Ta": 0.61, "Cs": 0.0}, "threshold_shift_V": -0.833, "largest_force_left_eV_per_angstrom": 0.101, "dopants": {"Cs": {"effective_coordination_number": 7.83, "oxygen_bond_angstrom": 3.246, "share_of_its_oxygens_on_Si": 0.74, "share_of_its_oxygens_on_Hf": 0.26}, "Ta": {"effective_coordination_number": 4.5, "oxygen_bond_angstrom": 1.918, "share_of_its_oxygens_on_Si": 0.08, "share_of_its_oxygens_on_Hf": 0.71}}, "Si_O_Si_bridges": 46, "oxygens_on_one_Si": 4, "O_O_bonds": 0}, "structure_from_the_learned_potentials": {"cell_angstrom": [10.5, 10.5, 30.0], "elements": "O O Si O O O O O O O Si O O O Si Si O O Si Si O O Si Si O O Si O Si Si O Si Si Si Si Si O Si Si O Si O Si O O O O O Si O O O O O O Si O O O O O O O Si O O Si O O O O O O Hf Hf Hf O O O Hf O O O O O Hf O O O Hf Hf Hf O O O Hf O O O O O Hf O O O O O O O Hf O O O O Hf O Hf O O Hf Hf O O O Hf O O O O O Hf O Hf Hf Hf Hf O Hf O O O Hf O Hf O O Ta O O Ta O Cs O Cs O O O O Ta O O O O O O Ta Ta Ta", "tags": "101000101101001011110110100000111000111111111010111100001000001000010111221122212111221111121222212112122121221211111212211122222221111211122221111111111111111111111111", "positions_angstrom": [[8.321, 8.736, 10.042], [10.096, 2.97, 6.115], [1.056, 9.612, 11.234], [10.276, 7.886, 8.238], [8.275, 9.634, 7.594], [0.673, 5.413, 7.356], [8.409, 4.932, 10.482], [6.567, 9.819, 5.45], [1.088, 6.378, 9.808], [0.821, 0.528, 11.97], [7.968, 6.648, 6.464], [5.054, 6.544, 16.677], [10.433, 0.871, 7.659], [6.603, 4.826, 8.456], [6.198, 7.614, 13.121], [10.237, 1.318, 6.104], [3.88, 4.259, 13.067], [5.491, 0.199, 16.267], [8.552, 0.54, 13.46], [2.282, 5.548, 10.471], [8.426, 7.992, 5.608], [3.272, 2.601, 11.169], [5.473, 4.491, 12.766], [3.906, 7.888, 8.014], [3.463, 6.514, 10.98], [9.047, 0.356, 5.48], [1.273, 0.52, 8.49], [5.052, 3.951, 6.634], [8.095, 9.594, 5.982], [8.754, 8.41, 8.546], [5.781, 4.382, 11.122], [3.814, 8.086, 11.054], [3.044, 2.855, 9.582], [2.573, 0.771, 5.95], [4.541, 2.48, 7.085], [5.128, 10.182, 6.115], [2.566, 9.055, 11.399], [0.241, 1.989, 12.331], [8.71, 8.815, 11.615], [7.713, 7.847, 12.457], [6.932, 4.332, 9.984], [5.092, 8.277, 12.05], [2.626, 3.555, 12.363], [2.803, 4.444, 9.377], [1.72, 4.736, 11.722], [2.347, 10.496, 7.386], [6.158, 3.354, 13.669], [4.578, 6.407, 7.865], [9.119, 3.489, 10.038], [10.211, 2.787, 10.987], [5.952, 5.992, 13.168], [7.605, 2.79, 9.925], [7.896, 7.128, 8.033], [5.435, 1.147, 6.797], [3.135, 2.264, 6.289], [9.962, 4.317, 7.077], [8.342, 10.358, 11.99], [4.354, 2.448, 8.691], [2.32, 7.533, 7.775], [6.473, 6.124, 6.106], [8.878, 5.3, 6.354], [1.109, 0.936, 5.27], [4.211, 8.488, 9.504], [0.96, 6.769, 8.25], [9.624, 3.639, 8.524], [4.681, 8.892, 7.0], [5.628, 5.337, 7.257], [1.829, 1.913, 9.113], [3.78, 10.468, 5.191], [7.127, 0.857, 14.078], [1.477, 2.706, 13.116], [0.935, 9.955, 9.634], [5.818, 5.63, 22.799], [7.073, 2.128, 24.38], [10.351, 10.276, 15.985], [6.293, 2.039, 20.705], [8.542, 5.632, 22.985], [5.819, 2.128, 22.798], [5.781, 0.379, 24.755], [3.588, 3.273, 19.467], [5.78, 7.385, 24.754], [2.508, 6.124, 15.625], [2.634, 1.839, 20.453], [1.905, 10.257, 15.44], [0.526, 3.88, 24.746], [9.658, 7.38, 23.273], [0.447, 1.852, 15.999], [9.844, 7.361, 21.27], [9.659, 6.002, 19.175], [6.06, 9.285, 20.615], [8.817, 0.316, 19.242], [7.076, 9.127, 24.38], [0.264, 1.617, 18.854], [3.294, 2.131, 22.994], [5.822, 9.125, 22.797], [9.656, 3.88, 23.272], [0.527, 0.38, 24.747], [7.105, 7.355, 20.56], [8.543, 9.129, 22.986], [4.532, 3.914, 21.169], [5.033, 8.742, 18.732], [4.406, 7.383, 23.284], [0.344, 8.33, 16.182], [8.223, 7.378, 24.803], [2.968, 3.88, 24.806], [4.615, 7.445, 21.106], [5.78, 3.882, 24.755], [9.814, 3.886, 21.045], [8.221, 3.88, 24.799], [1.818, 9.129, 24.38], [3.98, 1.864, 15.05], [0.526, 7.38, 24.747], [9.819, 8.795, 19.147], [8.013, 2.189, 19.287], [8.523, 4.13, 19.332], [6.659, 2.915, 16.377], [0.815, 2.231, 20.714], [0.569, 5.624, 22.79], [7.409, 0.35, 20.913], [1.82, 5.628, 24.379], [7.075, 5.63, 24.38], [1.828, 7.171, 20.703], [4.878, 0.335, 21.16], [1.569, 4.091, 19.932], [9.657, 0.381, 23.274], [3.291, 9.133, 22.994], [2.967, 0.381, 24.809], [3.292, 5.632, 22.993], [0.566, 2.128, 22.792], [8.223, 0.379, 24.802], [4.407, 0.381, 23.285], [10.174, 0.37, 21.021], [5.77, 8.478, 16.629], [3.34, 8.004, 19.567], [0.582, 8.946, 20.696], [4.408, 3.882, 23.283], [7.082, 3.999, 20.852], [5.826, 5.595, 20.528], [6.136, 8.212, 14.605], [0.568, 9.125, 22.792], [8.539, 2.129, 22.986], [1.82, 2.13, 24.378], [2.966, 7.38, 24.807], [0.514, 5.696, 20.668], [4.314, 5.357, 19.073], [5.214, 2.282, 19.095], [0.917, 2.768, 17.477], [2.628, 3.926, 17.486], [9.38, 9.998, 14.331], [8.256, 7.472, 18.986], [7.582, 7.631, 17.245], [8.237, 5.269, 15.468], [7.192, 5.568, 18.869], [5.93, 0.453, 10.345], [1.948, 8.064, 13.73], [8.988, 0.2, 17.27], [9.435, 1.901, 13.273], [3.73, 8.889, 16.247], [5.948, 1.942, 15.117], [2.487, 7.063, 18.01], [9.938, 3.852, 17.708], [10.33, 8.619, 11.665], [2.207, 9.546, 19.758], [7.438, 9.329, 19.066], [2.739, 1.38, 17.618], [3.467, 5.722, 17.214], [3.489, 0.459, 16.237], [2.063, 8.03, 15.459]]}, "structure_after_r2SCAN": {"cell_angstrom": [10.5, 10.5, 30.0], "elements": "O O Si O O O O O O O Si O O O Si Si O O Si Si O O Si Si O O Si O Si Si O Si Si Si Si Si O Si Si O Si O Si O O O O O Si O O O O O O Si O O O O O O O Si O O Si O O O O O O Hf Hf Hf O O O Hf O O O O O Hf O O O Hf Hf Hf O O O Hf O O O O O Hf O O O O O O O Hf O O O O Hf O Hf O O Hf Hf O O O Hf O O O O O Hf O Hf Hf Hf Hf O Hf O O O Hf O Hf O O Ta O O Ta O Cs O Cs O O O O Ta O O O O O O Ta Ta Ta", "tags": "101000101101001011110110100000111000111111111010111100001000001000010111221122212111221111121222212112122121221211111212211122222221111211122221111111111111111111111111", "positions_angstrom": [[8.358, 8.728, 10.037], [10.096, 2.97, 6.115], [1.105, 9.617, 11.232], [10.276, 7.886, 8.238], [8.275, 9.634, 7.594], [0.673, 5.413, 7.356], [8.402, 4.897, 10.488], [6.567, 9.819, 5.45], [1.076, 6.374, 9.805], [0.882, 0.538, 11.962], [7.968, 6.648, 6.464], [5.228, 6.451, 16.536], [10.433, 0.871, 7.659], [6.603, 4.826, 8.456], [6.27, 7.573, 13.068], [10.237, 1.318, 6.104], [3.905, 4.282, 13.048], [5.6, 0.176, 16.183], [8.62, 0.502, 13.432], [2.279, 5.556, 10.464], [8.426, 7.992, 5.608], [3.258, 2.622, 11.162], [5.503, 4.461, 12.732], [3.906, 7.888, 8.014], [3.467, 6.523, 10.937], [9.047, 0.356, 5.48], [1.273, 0.52, 8.49], [5.052, 3.951, 6.634], [8.095, 9.594, 5.982], [8.754, 8.41, 8.546], [5.759, 4.351, 11.076], [3.848, 8.084, 11.043], [3.04, 2.865, 9.571], [2.573, 0.771, 5.95], [4.541, 2.48, 7.085], [5.128, 10.182, 6.115], [2.634, 9.106, 11.377], [0.276, 1.987, 12.328], [8.772, 8.803, 11.595], [7.778, 7.812, 12.403], [6.932, 4.305, 9.97], [5.146, 8.242, 12.015], [2.639, 3.58, 12.374], [2.787, 4.449, 9.364], [1.73, 4.754, 11.724], [2.347, 10.496, 7.386], [6.189, 3.272, 13.549], [4.578, 6.407, 7.865], [9.115, 3.462, 10.035], [10.221, 2.771, 10.978], [6.02, 5.953, 13.106], [7.603, 2.763, 9.896], [7.896, 7.128, 8.033], [5.435, 1.147, 6.797], [3.135, 2.264, 6.289], [9.962, 4.317, 7.077], [8.421, 10.354, 11.945], [4.354, 2.448, 8.691], [2.32, 7.533, 7.775], [6.473, 6.124, 6.106], [8.878, 5.3, 6.354], [1.109, 0.936, 5.27], [4.23, 8.497, 9.491], [0.96, 6.769, 8.25], [9.624, 3.639, 8.524], [4.681, 8.892, 7.0], [5.628, 5.337, 7.257], [1.831, 1.918, 9.1], [3.78, 10.468, 5.191], [7.17, 0.811, 13.987], [1.489, 2.731, 13.119], [0.956, 9.954, 9.631], [6.01, 5.538, 22.668], [7.264, 2.036, 24.249], [10.492, 10.17, 15.894], [6.45, 1.953, 20.564], [8.733, 5.54, 22.854], [6.01, 2.036, 22.667], [5.972, 0.287, 24.624], [3.734, 3.215, 19.361], [5.971, 7.292, 24.624], [2.675, 6.025, 15.476], [2.792, 1.78, 20.338], [2.033, 10.148, 15.245], [0.718, 3.788, 24.616], [9.849, 7.288, 23.142], [0.583, 1.748, 15.887], [10.02, 7.265, 21.126], [9.808, 5.896, 19.046], [6.223, 9.205, 20.504], [8.972, 0.226, 19.144], [7.267, 9.034, 24.249], [0.395, 1.535, 18.73], [3.485, 2.039, 22.864], [6.013, 9.033, 22.666], [9.847, 3.788, 23.141], [0.718, 0.287, 24.616], [7.285, 7.271, 20.45], [8.734, 9.037, 22.856], [4.705, 3.843, 21.029], [5.189, 8.629, 18.586], [4.597, 7.291, 23.154], [0.496, 8.222, 16.029], [8.414, 7.286, 24.672], [3.159, 3.788, 24.676], [4.798, 7.36, 20.97], [5.971, 3.79, 24.624], [9.976, 3.785, 20.91], [8.412, 3.788, 24.668], [2.01, 9.037, 24.249], [4.082, 1.799, 14.928], [0.717, 7.288, 24.616], [9.985, 8.711, 19.021], [8.153, 2.098, 19.15], [8.661, 4.039, 19.205], [6.731, 2.958, 16.276], [0.966, 2.144, 20.587], [0.761, 5.532, 22.66], [7.584, 0.262, 20.792], [2.011, 5.536, 24.248], [7.266, 5.538, 24.249], [1.994, 7.036, 20.541], [5.053, 0.253, 21.009], [1.699, 3.99, 19.745], [9.848, 0.289, 23.143], [3.482, 9.04, 22.863], [3.158, 0.289, 24.678], [3.483, 5.54, 22.862], [0.757, 2.036, 22.662], [8.414, 0.287, 24.671], [4.599, 0.289, 23.155], [10.354, 0.268, 20.881], [5.915, 8.379, 16.587], [3.498, 7.855, 19.431], [0.762, 8.845, 20.564], [4.599, 3.79, 23.152], [7.251, 3.919, 20.724], [5.994, 5.518, 20.407], [6.241, 8.193, 14.529], [0.76, 9.033, 22.661], [8.731, 2.037, 22.855], [2.011, 2.038, 24.248], [3.157, 7.288, 24.677], [0.657, 5.592, 20.542], [4.438, 5.336, 18.951], [5.357, 2.23, 18.96], [1.057, 2.681, 17.361], [2.796, 3.831, 17.339], [9.444, 9.94, 14.272], [8.414, 7.383, 18.873], [7.75, 7.541, 17.119], [8.491, 5.254, 15.314], [7.335, 5.492, 18.749], [5.76, 0.686, 10.94], [2.139, 7.899, 13.579], [9.138, 0.104, 17.162], [9.474, 1.881, 13.268], [3.88, 8.813, 16.096], [6.031, 1.895, 15.084], [2.65, 7.007, 17.812], [10.074, 3.761, 17.551], [10.393, 8.607, 11.653], [2.394, 9.414, 19.628], [7.587, 9.237, 18.937], [2.831, 1.242, 17.485], [3.634, 5.628, 17.067], [3.583, 0.358, 16.093], [2.227, 7.93, 15.318]]}, "run_times": ["melt and quench of 2 cells with the learned potential PET-MAD, 64 runs (168 atoms): 2,110 to 6,771 s each on 4 vCPUs (AMD EPYC, Intel Xeon).", "r²SCAN relaxation, 128 runs (168 atoms): 144 to 1,174 s each on 16 vCPUs (AMD EPYC, Intel Xeon).", "HSE06 single point, 4 runs (168 atoms): 467 to 1,101 s each on 16 vCPUs (AMD EPYC)."]}